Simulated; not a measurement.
{"property": "local vibrational modes of a defect", "host": "bulk 2H-MoS₂", "formula": "MoS2", "defect": "O on a site of S paired with Ti on a site of Mo", "symbol": "O_S–Ti_Mo", "charge": "-2", "space_group_of_the_host": "P6_3/mmc", "series": ["Local modes of O on a site of S paired with another defect, in bulk 2H-MoS₂", "Local modes of O_S–Ti_Mo in bulk 2H-MoS₂, by charge", "Local modes of O_S–Ti_Mo(-2) across hosts"], "method": "Every value is calculated by DFT, and not measured, in the plane-wave PAW program VASP 6.6.1, and is in the meta-GGA r²SCAN unless it's under another method's name. The cell has 72 sites, on the measured lattice (Physical Review B 65, 0921051, 2002), with one mean-value k-point, a cutoff of 500 eV and the PAW files Mo_sv_GW, O_GW_new, S_GW and Ti_sv_GW. Its charge has a uniform background, and its forces no correction for that. Each run began with a rough one in PBEsol, from neutral atoms, whose mismatch in charge can set off a BRMIX warning there. The form and spin that it starts from were the lowest at this charge in HSE06, in a search of many sites, shapes and spins in our DFT code, on an earlier build, in which this charge is stable for some Fermi levels. That leaves out states whose carrier spreads into the host's bands. Such a search misses a lower form in about 4% of cases. r²SCAN relaxed that start, and moved the light atom (O#1) by ±0.02 Å along three axes. The other force constants began as the perfect supercell's in r²SCAN, with guessed springs for new bonds. Those that a local mode needs were then calculated, by further moves along it, until at least 95% of it lay along calculated moves. That analysis is by our own code. To compare methods, the screened hybrid HSE06 and the GGAs PBEsol and RPBE were each set to relax the defect in that cell, and to move it there along the highest of those modes, up to three (only the highest of a degenerate set), allowing for a small change in their shape. All keep that one lattice. Each method's own would change its values. There is no dispersion term, spin–orbit coupling, temperature or zero-point expansion of the lattice.", "lab_check": "For modes of heavier atoms, r²SCAN passed a check against 45 measured lines in semiconductors, with none in an oxide. It found no mode for one. Its harmonic values of the rest were 2.0% off on average and 9% at worst, and its changes between defects in one host were 8% off, with the right sign in 269 of the 270 that were over 3%. HSE06 was about 2% off, and PBEsol and RPBE 3 to 4% too low. Over both H and heavier atoms, 45 isotope shifts were 4.6% off. Most of the measured lines were read in abstracts, reviews and tables, and no mode in a gap of the host's bands was among them.", "known_error": "In 95 defects in oxides, nitrides and other crystals with wide gaps, a cell of about twice this size changed local modes by 0.5% on average and 2.6% at most, but for one that relaxed otherwise. A 2×2×2 k-mesh changed those of about 120 defects by 0.2% on average and 3% at most. Harder PAW files at 950 eV changed 115 defects' modes by 0.5% on average and 7% at most. Moving every atom changed three defects' by at most 0.2%. A mode near a band's edge can count as local in one cell and not in another, and one can be missed if it's weakly localised, above all in a gap, or if it lies mostly on a displaced neighbour. Under 1,000 cm⁻¹ HSE06's values, which come from its forces, are now and then rough. ", "definitions": "A local mode here lies outside the perfect crystal's phonon bands (over 1% above their top, or in a gap and 2.5% clear of them), and has at least 30% of its kinetic energy on the light atoms and their neighbours. The defect's other atoms may have modes of their own, which are given apart, and only where they were calculated and lie over 2% above the bands. The point group is that of the atoms within about 3 Å of the defect, to 0.05 Å. Modes that it makes degenerate are given as one, at their mean, since the cell's shape and its k-points can split them, and can lower the point group too. Wavenumbers are harmonic unless they're called anharmonic, and are for each element's commonest isotope. Whether a mode shows in infrared absorption or Raman scattering isn't calculated. A light atom's force constants and own wavenumbers are with every other atom held, along its three principal axes, and aren't lines of a spectrum. Its quartiles are those of the wavenumbers among which its kinetic energy along that axis is shared once all atoms move. Inside the host's bands these are rough, since they rest mostly on the perfect crystal's force constants, and are no sharp lines. A small v is a vacancy.", "structure_in_r²SCAN": {"shape": "One Ti lies on a 6-fold site of Mo, with 1 O at 2.02 Å, 5 S at 2.41 to 2.42 Å and 2 Mo at 3.03 Å. One O lies 0.53 Å from a 3-fold site of S, with 1 Ti at 2.02 Å and 2 Mo at 2.05 Å. Those two atoms are 2.02 Å apart.", "point_group": "Cs", "atoms_Å": {"O#1": "0.000 0.000 0.000", "Ti#2": "-0.002 -1.733 1.034", "Mo#3": "1.518 0.888 1.060", "Mo#4": "-1.520 0.887 1.060", "S#5": "0.000 0.005 2.711"}, "largest_force_left_eV/Å": 0.002}, "electrons_in_r²SCAN": {"net_spin_μB": 0, "least_gap_within_one_spin_at_the_k_point_eV": 0.81, "energies_of_other_net_spins_above_it_unrelaxed_eV": {"2 μB": 0.99}}, "top_of_the_host's_phonon_bands_in_r²SCAN": "476 cm⁻¹, from the force constants of a perfect cell of 120 sites. Those lack the long-range field of the longest longitudinal optical waves, which may lie higher, or in a gap. Without that field a gap among the optical bands can also close, and a mode in it then isn't listed.", "local_modes": [{"r²SCAN_wavenumber_cm⁻¹": 551, "degeneracy": 1, "lies": "16% above the host's phonon bands", "shares_of_its_kinetic_energy": {"O#1": 0.81, "S#5": 0.04, "Ti#2": 0.04, "Mo#3": 0.04, "Mo#4": 0.04}, "moves_for_a_longest_of_1": {"O#1": "0.00 -0.19 -0.98", "Ti#2": "0.00 -0.07 0.10", "Mo#3": "0.04 0.04 0.07", "Mo#4": "-0.04 0.04 0.07", "S#5": "0.00 -0.01 0.16"}, "changes_of_bonds_with_those_moves": {"O#1–Ti#2": 0.45, "O#1–Mo#3": 0.67, "O#1–Mo#4": 0.67}, "direction_of_O#1's_move": "11° from the c axis", "isotopes_in_r²SCAN": [{"change": "¹⁸O in place of ¹⁶O at O#1", "wavenumber_cm⁻¹": 526, "shift_cm⁻¹": -25.1}], "by_method_cm⁻¹": {"r²SCAN": 551, "HSE06": 560, "PBEsol": 539, "RPBE": 529}, "methods'_range_as_%_of_their_mean": 5.7}, {"r²SCAN_wavenumber_cm⁻¹": 496, "degeneracy": 1, "lies": "4% above the host's phonon bands, but so near them that the longest longitudinal optical waves, which the cell lacks, may reach it", "shares_of_its_kinetic_energy": {"O#1": 0.84, "Ti#2": 0.05, "Mo#4": 0.04, "Mo#3": 0.04}, "moves_for_a_longest_of_1": {"O#1": "-1.00 0.00 0.00", "Ti#2": "0.14 0.00 0.00", "Mo#3": "0.08 0.00 0.03", "Mo#4": "0.08 0.00 -0.03", "S#5": "-0.06 0.00 0.00"}, "changes_of_bonds_with_those_moves": {"O#1–Mo#3": 0.82, "O#1–Mo#4": -0.82}, "direction_of_O#1's_move": "90° from the c axis", "isotopes_in_r²SCAN": [{"change": "¹⁸O in place of ¹⁶O at O#1", "no_value": "It then mixes with other modes, or no longer counts as local."}], "by_method_cm⁻¹": {"r²SCAN": 496, "HSE06": 503, "PBEsol": 491, "RPBE": 479}, "methods'_range_as_%_of_their_mean": 4.9}, {"r²SCAN_wavenumber_cm⁻¹": 262, "degeneracy": 1, "lies": "in the gap between the host's phonon bands, from 241 to 287 cm⁻¹", "motion": "It's mostly a motion of other atoms, with under a tenth of its kinetic energy on O#1.", "shares_of_its_kinetic_energy": {"Mo#4": 0.17, "Mo#3": 0.17, "Ti#2": 0.17, "S#5": 0.12}, "moves_for_a_longest_of_1": {"O#1": "0.00 -0.01 0.41", "Ti#2": "0.01 -0.96 0.06", "Mo#3": "0.57 0.36 0.02", "Mo#4": "-0.58 0.37 0.02", "S#5": "0.00 -0.67 -0.74"}, "changes_of_bonds_with_those_moves": {"O#1–Ti#2": 0.64, "O#1–Mo#3": 0.38, "O#1–Mo#4": 0.39}, "by_method_cm⁻¹": {"r²SCAN": 262, "HSE06": 265, "PBEsol": 255, "RPBE": 254}, "methods'_range_as_%_of_their_mean": 4.4}], "light_atoms_in_r²SCAN": [{"atom": "O#1", "neighbours_Å": {"Ti#2": 2.018, "Mo#3": 2.054, "Mo#4": 2.055}, "principal_axes": [{"axis": "0.00 0.27 0.96", "force_constant_eV/Å²": 15.6, "own_wavenumber_cm⁻¹": 516, "quartiles_cm⁻¹": [550, 550, 550]}, {"axis": "1.00 0.00 0.00", "force_constant_eV/Å²": 13.0, "own_wavenumber_cm⁻¹": 471, "quartiles_cm⁻¹": [500, 500, 500]}, {"axis": "0.00 0.96 -0.27", "force_constant_eV/Å²": 11.5, "own_wavenumber_cm⁻¹": 441, "quartiles_cm⁻¹": [470, 470, 470]}]}], "bonds_by_method_Å": {"O#1–Ti#2": {"r²SCAN": 2.018, "HSE06": 2.008, "PBEsol": 2.021, "RPBE": 2.041}}, "host_crystal": {"primitive_cell_Å": ["3.1690 0.0000 0.0000", "-1.5845 2.7444 0.0000", "0.0000 0.0000 12.3240"], "supercell_matrices": {"72 sites": [[2, 4, 0], [2, -2, 0], [-1, 0, -1]]}}, "run_times": ["r²SCAN relaxation, force constants and local modes, in VASP, in the small cell (72 atoms): 2,605 s on 16 vCPUs (AMD EPYC).", "HSE06 relaxation and displacements, in VASP, in the small cell (72 atoms): 4,060 s on 32 vCPUs (Intel Xeon).", "PBEsol relaxation and displacements, in VASP, in the small cell (72 atoms): 746 s on 16 vCPUs (AMD EPYC).", "RPBE relaxation and displacements, in VASP, in the small cell (72 atoms): 841 s on 16 vCPUs (Intel Xeon).", "r²SCAN single point at another spin, in VASP, in the small cell (72 atoms): 451 s on 16 vCPUs (AMD EPYC)."]}